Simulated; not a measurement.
{"formula": "NiNb2O6", "space_group": "Pbcn", "property": "the gap in a hybrid made for molecules, with unscreened exchange at long range", "method": {"name": "a long-range corrected hybrid, starting from the crystal as relaxed in r²SCAN+U (U = 2.4 eV on Ni)", "program": "dft", "settings": {"hybrid": "LC-wPBE"}, "run_in": "LC-ωPBE", "as_run": ["The DFT code calculated the crystal as relaxed in r²SCAN+U, with no atom moved and in its magnetic order, in LC-ωPBE, which has no exact exchange at short range and 100% at long range, on PBE."], "in_general": "CAM-B3LYP (Yanai et al., 2004) and LC-ωPBE (Vydrov and Scuseria, 2006) lack a crystal's screening. Spin–orbit coupling and zero-point motion are left out. Allowing for those, in our tests CAM-B3LYP's gaps were 1 to 3 eV too wide in semiconductors and main-group oxides, and LC-ωPBE's 4 to 5, reaching 5 and 7 with partly filled d shells. CAM-B3LYP was within about 1 eV in alkali halides and alkaline-earth fluorides. The DFT code gives the levels and the moments. Our own scripts find the band edges, taking levels between the k-mesh's points from a like hybrid of shorter range."}, "notes": ["The DFT code calculated the crystal as relaxed in r²SCAN+U, with no atom moved and in its magnetic order, in LC-ωPBE, which has no exact exchange at short range and 100% at long range, on PBE."], "values": {"band_gap_by_LC-ωPBE_in_eV": 9.38}, "structure": {"cell": {"a": 14.085, "b": 5.701, "c": 5.021}, "sites": [["Ni", "4c", 0, 0.1546, 0.25], ["Nb", "8d", 0.1589, 0.3173, 0.7456], ["O", "8d", 0.0787, 0.1155, 0.9109], ["O", "8d", 0.0945, 0.3929, 0.4214], ["O", "8d", 0.2442, 0.3763, 0.0751]], "relaxed_in": "r²SCAN+U (U = 2.4 eV on Ni)", "starting_structure": "a measured one from the Crystallography Open Database"}, "notes_on_the_results": {"notes": ["Band gap (LC-ωPBE): 9.38 eV, from the top of the valence bands at a point near k = (0, 0.2, 0.28) in the majority spin to the bottom of the conduction bands at a point near k = (0, 0, 0.17) in the other. At their nearest, the two edges' k-points lie 0.26 Å⁻¹ apart. The least direct gap within one spin is 9.89 eV, at a point near k = (0, 0, 0.17). r²SCAN+U's own gap is 3.16 eV, and its least direct gap within one spin is 3.55 eV. Here k is in the reciprocal axes of the conventional cell.", "Moments in LC-ωPBE: Ni 1.72 (1.70 before) μB, with a net moment of 2.00 μB per formula unit."]}, "run_times": {"this_calculation": ["LC-ωPBE single point (36 atoms, 18 k-points, spin-polarised): 9.8 min on 16 vCPUs (Intel Xeon).", "The DFT code, double-range-separated hybrid single point with band energies (36 atoms, 18 k-points, bands at 9 k-points, spin-polarised): 25 min on 16 vCPUs (Intel Xeon).", "Together these used 9.2 vCPU-hours."]}}